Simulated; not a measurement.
{"formula": "CuZn2(AsO4)2", "space_group": "P-1", "property": "effective masses", "method": {"name": "r²SCAN without spin–orbit coupling or phonons, as the bare bands' conductivity masses, averaged over each edge's carriers at 300 K", "program": "The DFT code and BoltzTraP2 26.3.1"}, "notes": ["A carrier's mass is the harmonic mean over directions.", "The distance to the next band is the least at one k-point, among the states within 0.1 eV of the edge.", "The moments are held in their order, which a real crystal may have lost at 300 K. Another order, even of nearly the same energy, can halve or double a heavy mass.", "Values are capped at 50 mₑ. A heavier mass is only rough, and the interpolation's noise can make it far too light.", "The remaining notes are on the crystal's structure and ground state.", "r²SCAN can choose the wrong magnetic order, or give one to a crystal that really has none."], "caution": "Some of these results are doubtful; see the notes after them.", "structure": {"cell": {"a": 5.072, "b": 5.303, "c": 6.691, "alpha": 69.67, "beta": 86.9, "gamma": 67.95}, "sites": [["Cu", "1a", 0, 0, 0], ["Zn", "2i", 0.2708, 0.2364, 0.3131], ["As", "2i", 0.3638, 0.3602, 0.7751], ["O", "2i", 0.1318, 0.6984, 0.6518], ["O", "2i", 0.2327, 0.2074, 0.0068], ["O", "2i", 0.3166, 0.6284, 0.1664], ["O", "2i", 0.4094, 0.1541, 0.6217]], "relaxed_in": "r²SCAN", "starting_structure": "a measured one from the Crystallography Open Database"}, "values": {"electron_mass_mₑ": 18, "electron_masses_by_direction_mₑ": {"along a": 6.5, "at 23° from the normal to the ac plane": "over 50", "at 24° from c": "over 50"}, "electron_density_of_states_mass_mₑ": 15, "effective_density_of_conduction_states_at_300_K_per_cm3": 1.4e+21, "distance_to_the_next_conduction_band_of_its_spin_eV": 1.48, "hole_mass_mₑ": 7.4, "hole_masses_by_direction_mₑ": {"at 18° from a": 3.7, "at 30° from the normal to the ab plane": 12, "at 39° from b": 20}, "hole_density_of_states_mass_mₑ": 9.8, "effective_density_of_valence_states_at_300_K_per_cm3": 7.7e+20, "distance_to_the_next_valence_band_of_its_spin_eV": 0.27}, "ground_state": {"method": "r²SCAN", "program": "dft", "energy_above_hull_meV_per_atom": 0, "magnetic_order": "antiferromagnetic"}, "notes_on_the_results": {"notes": ["Electrons: 6.46 mₑ along a, 100 at 23° from the normal to the ac plane and 190 at 24° from c, with a harmonic mean of 17.7. Their density-of-states mass, with all bands and valleys, is 14.8 mₑ. At the edge's own wavevector, the next band of its spin lies 3.23 eV higher. Among the states within 0.1 eV of the edge, that vertical distance falls to about 1.48 eV.", "The gap of these bands, 1.81 eV, is well under HSE06's, 4.08, but HSE06 can overstate the gaps of such compounds, so either may be the nearer.", "The magnetic cell is twice as large as the crystal's primitive cell. That folds the bands, so the next band can be the same one, brought from another wavevector.", "The remaining notes are on the crystal's structure and ground state.", "Without a U, the gap in r²SCAN of a compound with moments on an open d shell can be several times too narrow."], "on_the_method": {"known_error": "We have no test on magnets or on bands as narrow as its electrons' and holes', whose masses depend strongly on the functional, and whose real carriers often hop as small polarons."}}, "run_times": {"this_property": ["r²SCAN single point with band energies, 4 runs (26 atoms, 160 k-points, spin-polarised): from 57 s (bands at 98 k-points) to 2.9 min (bands at 320 k-points) on 16 vCPUs (AMD EPYC), summing to 8.7 min.", "BoltzTraP2, band interpolation and Boltzmann transport (26 atoms, 8 bands, 368 irreducible k-points): 5 s on 4 vCPUs (AMD EPYC).", "Together these used 2.3 vCPU-hours."]}}